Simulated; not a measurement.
{"film": "amorphous In–Ga oxide (In:Ga = 1:2)", "defect": "none", "method": "Plane-wave PAW DFT in VASP 6.6.1, with the potentials In_d, Ga_d_GW, Zn, O and H, at 450 eV, in a periodic amorphous cell of about 72 metal atoms, made self-consistent at the one k-point (¼, ¼, ¼). Each run begins with a rough one in PBEsol, which in a charged cell gives a BRMIX warning, as it starts from neutral atoms. Every run is a single point at a structure that r²SCAN relaxed in our DFT code, in a cell that a learned potential had quenched. r²SCAN and LAK are meta-GGAs, and HSE06 is a screened hybrid. A shift is a core electron's binding energy, as XPS sees it, less its element's mean in the perfect cell. An initial-state shift has no hole, and is that of the depth of r²SCAN's 1s level, for the metals too. A shift with the hole comes from the cost in total energy of taking an electron from one atom's O 1s, In 3d, Ga 2p or Zn 2p shell and out of the cell, while the valence electrons relax, without spin, and the atoms and the other core electrons are held. That cost less the 1s level's depth is set against its mean over eight O, or two atoms of that metal, drawn at random from the perfect cell, and the difference is added to the initial-state shift. So a cell's drawn atoms of one element have the same mean shift in every method, and the methods' agreement on the metals is partly by construction. The crystals were relaxed in r²SCAN in VASP, and then run likewise. In, Ga and Zn count as bonded to O within 2.65, 2.35 and 2.5 Å, and to H within 2.45, 2.2 and 2.25, and H to O within 1.3.", "film's_making": "The film is modelled by 8 cubic, periodic and stoichiometric cells of 180 atoms, with no surface and no hydrogen of their own. A learned potential cooled each from a melt, at 10 K/ps from 1,900 to 700 K, at no pressure. r²SCAN relaxed the cells to zero pressure, though a cube keeps a shear stress of about 1 GPa, and aged them: it put a vacancy (neutral, and +2) or a proton at each O, or a hydride beside each metal atom, relaxed, undid that and relaxed again, and kept any form that was over 0.04 eV lower with no O–O or metal–metal bond. A wider search can still find lower ones. A sputtered or ALD film isn't made so, and its structure may differ.", "known_errors": "An initial-state shift can have the wrong sign beside a defect: in our first 450 or so defects, r²SCAN's hole added 0.4 to 1.0 eV at a hydroxyl, and took 0.3 to 1.0 eV from a metal with trapped electrons, 0.2 ± 0.1 from a hydride's metal and 0.1 ± 0.2 from an O beside a vacancy. Beside a charged defect that was alone, with no free carriers, the shifts would be roughly 0.2 eV higher for each positive charge and lower for each negative one, which can be 100% of them, and that isn't added. The few drawn atoms leave the zero of the shifts with a hole unsure by about 0.04 eV, or 8% of a shift of 0.5 eV. In five defects' cells, a cutoff of 600 eV or four k-points moved r²SCAN's shifts by at most 0.01 eV, or 2% of their mean size. Between gases, such shifts were within about 5% of those of PySCF with all electrons, though each metal had only two or three gases. No larger cell was tried, and no second code has repeated a film.", "lab_check": "Against hydroxyls' measured O 1s shifts in eight crystalline hydroxides and oxyhydroxides, r²SCAN's were 14% (0.16 eV) off on average, mostly too small, which passes our bar of 25%. LAK's and HSE06's were 12% off. In amorphous InGaZnO₄, ZnGa₂O₄ and ZnAl₂O₄, seven separations of O 1s from a metal's line, less the same in that metal's own oxide, were 92% (0.23 eV) off in r²SCAN, which misses that bar, though the sources themselves scatter by 0.1 to 0.3 eV. The shifts of metal–metal bonds in GaSe and InSe had the right sign and were 33% too small, but are too few for a test. No shift at a vacancy or a hydride was checked.", "series": "XPS shifts: perfect cells of amorphous In–Ga oxide (In:Ga = 1:2)", "cell": {"name": "cell 5", "atoms": "In24 Ga48 O108", "side_Å": 13.04, "film's_density_g/cm³": 5.82}, "atoms": [{"line": "In 3d of atom 11", "neighbours": "O at 2.06, 2.11, 2.13, 2.15 and 2.22 Å; nearest metal Ga at 2.99 Å", "initial-state_shift_in_r²SCAN_eV": 0.22, "shift_with_the_hole_eV": {"r²SCAN": 0.24, "LAK": 0.24, "HSE06": 0.25}}, {"line": "In 3d of atom 23", "neighbours": "O at 2.02, 2.16, 2.18, 2.20, 2.26 and 2.51 Å; nearest metal Ga at 3.11 Å", "initial-state_shift_in_r²SCAN_eV": 0.07, "shift_with_the_hole_eV": {"r²SCAN": 0.05, "LAK": 0.05, "HSE06": 0.04}}, {"line": "Ga 2p of atom 45", "neighbours": "O at 1.87, 1.89, 1.90, 1.91 and 2.34 Å; nearest metal Ga at 2.86 Å", "initial-state_shift_in_r²SCAN_eV": 0.15, "shift_with_the_hole_eV": {"r²SCAN": 0.13, "LAK": 0.15, "HSE06": 0.12}}, {"line": "Ga 2p of atom 61", "neighbours": "O at 1.82, 1.86, 1.88 and 1.88 Å; nearest metal Ga at 2.98 Å", "initial-state_shift_in_r²SCAN_eV": -0.09, "shift_with_the_hole_eV": {"r²SCAN": -0.07, "LAK": -0.09, "HSE06": -0.06}}, {"line": "O 1s of atom 73", "neighbours_(and_how_many_O_each_metal_has)": "Ga at 1.83 Å (4 O), In at 2.06 Å (5 O), In at 2.15 Å (5 O)", "initial-state_shift_in_r²SCAN_eV": 0.24, "shift_with_the_hole_eV": {"r²SCAN": 0.22, "LAK": 0.22, "HSE06": 0.23}}, {"line": "O 1s of atom 101", "neighbours_(and_how_many_O_each_metal_has)": "Ga at 1.90 Å (5 O), Ga at 1.91 Å (5 O), In at 2.15 Å (5 O)", "initial-state_shift_in_r²SCAN_eV": -0.68, "shift_with_the_hole_eV": {"r²SCAN": -0.65, "LAK": -0.67, "HSE06": -0.68}}, {"line": "O 1s of atom 125", "neighbours_(and_how_many_O_each_metal_has)": "Ga at 1.87 Å (5 O), Ga at 2.06 Å (5 O), In at 2.24 Å (5 O), In at 2.51 Å (6 O)", "initial-state_shift_in_r²SCAN_eV": -0.19, "shift_with_the_hole_eV": {"r²SCAN": -0.24, "LAK": -0.25, "HSE06": -0.26}}, {"line": "O 1s of atom 143", "neighbours_(and_how_many_O_each_metal_has)": "Ga at 1.87 Å (4 O), Ga at 1.88 Å (4 O), Ga at 1.91 Å (4 O)", "initial-state_shift_in_r²SCAN_eV": 0.37, "shift_with_the_hole_eV": {"r²SCAN": 0.63, "LAK": 0.63, "HSE06": 0.63}}, {"line": "O 1s of atom 147", "neighbours_(and_how_many_O_each_metal_has)": "In at 2.11 Å (5 O), Ga at 2.14 Å (5 O), In at 2.18 Å (6 O), In at 2.19 Å (5 O)", "initial-state_shift_in_r²SCAN_eV": 0.22, "shift_with_the_hole_eV": {"r²SCAN": 0.04, "LAK": 0.02, "HSE06": 0.05}}, {"line": "O 1s of atom 151", "neighbours_(and_how_many_O_each_metal_has)": "Ga at 1.83 Å (4 O), In at 2.12 Å (5 O), In at 2.26 Å (6 O)", "initial-state_shift_in_r²SCAN_eV": 0.31, "shift_with_the_hole_eV": {"r²SCAN": 0.27, "LAK": 0.3, "HSE06": 0.28}}, {"line": "O 1s of atom 158", "neighbours_(and_how_many_O_each_metal_has)": "Ga at 1.85 Å (4 O), In at 2.10 Å (5 O), In at 2.16 Å (5 O)", "initial-state_shift_in_r²SCAN_eV": 0.28, "shift_with_the_hole_eV": {"r²SCAN": 0.24, "LAK": 0.27, "HSE06": 0.26}}, {"line": "O 1s of atom 169", "neighbours_(and_how_many_O_each_metal_has)": "Ga at 1.89 Å (5 O), Ga at 1.91 Å (5 O), In at 2.11 Å (5 O)", "initial-state_shift_in_r²SCAN_eV": -0.18, "shift_with_the_hole_eV": {"r²SCAN": -0.13, "LAK": -0.13, "HSE06": -0.14}}], "initial-state_shifts_of_all_its_atoms_in_r²SCAN_eV": {"In": {"atoms": 24, "standard_deviation": 0.25, "least": -0.71, "most": 0.43, "mean_by_neighbours,_where_three_or_more_have_them": {"the 15 with 5 O": 0.05, "the 9 with 6 O": -0.08}}, "Ga": {"atoms": 48, "standard_deviation": 0.21, "least": -0.38, "most": 0.4, "mean_by_neighbours,_where_three_or_more_have_them": {"the 21 with 4 O": 0.02, "the 27 with 5 O": -0.02}}, "O": {"atoms": 108, "standard_deviation": 0.32, "least": -0.89, "most": 0.81, "mean_by_neighbours,_where_three_or_more_have_them": {"the 24 with Ga3": 0.09, "the 3 with Ga4": 0.44, "the 17 with In2Ga": -0.15, "the 11 with In2Ga2": 0.16, "the 7 with In3Ga": 0.01, "the 39 with InGa2": -0.05, "the 3 with InGa3": 0.1}}}, "mean_binding_energy_of_O_1s_less_a_metal_line's,_less_the_same_in_its_crystalline_oxide_eV": {"In 3d, against In₂O₃": {"r²SCAN": 0.08, "LAK": 0.1, "HSE06": 0.06}, "Ga 2p, against β-Ga₂O₃": {"r²SCAN": -0.3, "LAK": -0.27, "HSE06": -0.29}}, "mean_seconds_for_one_hole_on_16_vCPUs,_with_the_last_two_starting_from_r²SCAN's_orbitals": {"the start in PBEsol": 294, "r²SCAN": 488, "LAK": 662, "HSE06": 3027}, "run_times": ["r²SCAN ground state, with core levels and field gradients, in VASP (180 atoms): 662 s on 16 vCPUs (Intel Xeon).", "single points with a core hole in r²SCAN, then LAK, then HSE06, in VASP, 12 runs (180 atoms): 3,303 to 5,452 s each on 16 vCPUs (AMD EPYC, Intel Xeon).", "LAK ground state, with core levels and field gradients, in VASP (180 atoms): 1,024 s on 16 vCPUs (AMD EPYC).", "HSE06 ground state, with core levels and field gradients, in VASP (180 atoms): 3,155 s on 16 vCPUs (Intel Xeon)."]}